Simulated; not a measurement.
{"formula": "Y4RhPt3", "space_group": "Pmm2", "property": "surface energy and work function", "of": {"face": "(0 0 1)", "terminations": ["Y, with Pt at 0.62 Å beneath it as cut", "Y, with Rh at 0.51 Å beneath it as cut"]}, "method": {"name": "r²SCAN on a slab", "program": "dft", "known_error": "In our r²SCAN tests, work functions were 0.2 eV too low on average and up to 0.7 (37 faces of 16 crystals), and five elements' mean surface energies within 21% of measurement; compounds' are untested."}, "notes": ["The surface stress is rough: in our test on one face of a metal, it went from 0.8 to 1.9 N/m with the mesh and the thickness.", "The cut breaks 24.1 Y–Y (3.69 Å), 6.0 Y–Pt (2.91 Å) and 6.0 Y–Rh (2.81 Å) bonds per nm², for the two new faces together.", "The slab's two sides differ, so its energy and stress are their means, and any pair of numbers is in the order of the terminations.", "The slab is bare and stoichiometric. A learned potential (PET-OMat) chose its cut and starting positions, from which r²SCAN relaxed it, with its middle held. A reconstruction may have been missed, and no other thickness was tried.", "The values leave out spin–orbit coupling."], "values": {"mean_surface_energy_J_per_m2": 1.11, "work_function_eV": [2.97, 3.15], "mean_tensile_surface_stress_averaged_over_directions_N_per_m": 1.8, "outer_atoms_move_out_from_slab_middle_A": [{"Y": -0.14}, {"Y": -0.04}]}, "structure": {"cell": {"a": 3.788, "b": 4.374, "c": 10.559}, "sites": [["Y", "1a", 0, 0, 0], ["Y", "1b", 0, 0.5, 0.2845], ["Y", "1c", 0.5, 0, 0.5091], ["Y", "1d", 0.5, 0.5, 0.7826], ["Rh", "1a", 0, 0, 0.7341], ["Pt", "1b", 0, 0.5, 0.5602], ["Pt", "1c", 0.5, 0, 0.2313], ["Pt", "1d", 0.5, 0.5, 0.0587]], "relaxed_in": "r²SCAN", "starting_structure": "a calculated one from the Alexandria database", "slab": {"atoms": 8, "thickness_A": 10.6, "surface_cell": {"a": 3.79, "b": 4.37, "gamma": 90.0}}}, "ground_state": {"method": "r²SCAN", "program": "dft", "energy_above_hull_meV_per_atom": 21, "magnetic_order": "none"}, "notes_on_the_results": {"notes": ["Another cut of this face gives 1.09 J/m², as the mean of its two sides."]}, "run_times": {"this_property": ["The learned potential PET-OMat, first guess at the structure, which DFT may not use (8 atoms): 8 s on 4 vCPUs (AMD EPYC).", "The learned potential PET-OMat, screening and relaxations of candidate slabs, 3 runs (at most 112 atoms): from 24 s (1 face) to 2.4 min (13 faces) on 16 vCPUs, summing to 3.5 min.", "r²SCAN relaxation in a fixed cell, 5 runs (cell with vacuum): from 13 s (8 atoms, 90 k-points, 4 steps) to 3.4 min (48 atoms, 20 k-points, 5 steps) on 16 vCPUs (Intel Xeon), summing to 7.6 min.", "r²SCAN single point, 2 runs (8 atoms, 195 k-points, cell with vacuum): 66 to 69 s each on 4 vCPUs (Intel Xeon).", "r²SCAN single point, 7 runs: from 16 s (8 atoms, 1,365 k-points) to 2.5 min (48 atoms, 40 k-points, cell with vacuum) on 16 vCPUs (Intel Xeon), summing to 7.6 min.", "Together these used 5.2 vCPU-hours.", "These runs were for 5 cuts of its faces together."]}}